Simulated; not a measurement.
{"material": "amorphous Ge₅₀Ga₁₆S₃₄", "nominal_atomic_percent": {"Ga": 16.0, "Ge": 50.0, "S": 34.0}, "how_its_cells_were_made": "A learned potential (a NEP) cooled 6 melts of about 100 atoms (starting temperature 1200 K) at 0.7 K/ps, under 0.3 GPa, and another, PET-MAD, annealed them. VASP, in r²SCAN+rVV10 without spin, then relaxed each glass's atoms and volume at 0 K. The melts were cooled under a load, which was chosen to bring six trial glasses near their measured densities. So fast a quench leaves more disorder than a real glass has, and the composition may really crystallise or unmix.", "cell": "Number 4 of 6. One cell's values scatter about the glass's.", "atoms_in_the_cell": {"Ga": 16, "Ge": 50, "S": 34}, "structure": {"method": "A learned potential's quench, last relaxed in r²SCAN+rVV10 by our DFT code.", "cubic_cell_side_angstrom": 13.183, "positions_angstrom": {"Ga": [[1.32, 5.17, 3.99], [9.23, 2.27, 9.2], [7.26, 3.92, 5.02], [4.47, 6.02, 11.96], [1.38, 1.04, 4.46], [4.92, 5.11, 2.97], [4.85, 8.58, 8.8], [7.63, 10.04, 10.49], [6.53, 11.65, 7.04], [3.74, 11.31, 4.73], [0.82, 12.39, 11.46], [3.73, 3.55, 6.52], [4.65, 12.04, 9.94], [2.29, 6.87, 7.51], [3.56, 7.83, 1.87], [11.79, 6.21, 2.03]], "Ge": [[3.28, 13.15, 1.45], [1.55, 7.43, 11.76], [8.46, 5.25, 12.93], [10.52, 9.14, 12.8], [9.07, 1.32, 0.17], [8.78, 10.67, 2.54], [3.26, 4.9, 8.51], [7.12, 5.1, 9.12], [10.99, 3.57, 4.32], [6.82, 0.49, 12.63], [2.82, 9.77, 3.01], [10.59, 11.25, 0.89], [9.05, 5.52, 10.54], [11.74, 4.15, 6.56], [5.71, 12.45, 1.31], [12.3, 10.06, 4.25], [10.19, 0.21, 8.3], [3.34, 2.15, 11.72], [12.08, 6.55, 6.78], [5.46, 1.96, 7.33], [11.05, 11.88, 10.06], [12.59, 11.66, 2.35], [10.13, 8.98, 3.79], [12.6, 7.85, 12.95], [8.46, 7.71, 13.16], [6.11, 4.51, 12.99], [8.89, 1.34, 2.76], [10.99, 1.1, 4.2], [1.3, 9.29, 4.88], [9.66, 10.26, 7.4], [1.65, 11.22, 1.45], [7.35, 12.56, 3.25], [9.72, 7.09, 7.08], [5.8, 2.49, 11.57], [0.91, 7.0, 5.51], [11.78, 0.01, 6.35], [10.2, 7.48, 9.56], [1.93, 3.83, 10.34], [10.03, 9.74, 10.51], [10.78, 13.02, 12.31], [12.68, 4.07, 9.86], [10.23, 3.52, 0.18], [8.76, 3.94, 3.04], [10.49, 3.49, 10.85], [12.47, 6.52, 9.2], [2.41, 10.54, 6.8], [5.04, 6.25, 9.6], [7.15, 9.05, 1.53], [6.78, 2.68, 9.32], [8.12, 5.23, 6.89]], "S": [[6.85, 12.3, 10.71], [1.1, 7.94, 9.53], [0.01, 11.86, 9.46], [4.75, 12.91, 7.75], [5.74, 7.38, 2.55], [9.83, 6.87, 3.0], [12.71, 4.26, 2.83], [6.95, 8.12, 11.46], [2.83, 5.62, 2.25], [2.16, 5.23, 12.13], [6.85, 9.71, 8.28], [3.83, 8.46, 6.77], [12.82, 0.79, 12.54], [9.63, 3.48, 7.2], [12.84, 0.77, 2.86], [6.13, 11.24, 4.81], [8.84, 8.77, 5.69], [0.07, 7.98, 1.93], [12.98, 2.91, 7.93], [2.73, 2.07, 0.73], [11.71, 10.87, 6.34], [1.15, 10.46, 12.6], [3.76, 10.05, 10.13], [3.43, 0.36, 3.74], [5.59, 10.34, 0.54], [11.87, 5.71, 12.98], [5.11, 4.99, 5.21], [6.87, 1.73, 5.63], [5.91, 3.47, 1.83], [8.69, 12.36, 6.77], [1.87, 3.23, 5.13], [3.57, 8.06, 12.68], [3.1, 13.11, 11.3], [0.86, 0.01, 6.36]]}}, "density": {"method": "The volume that VASP's r²SCAN+rVV10 gave after the learned potential's quench.", "known_error": "It was about 4% under the measured density in 32 chalcogenide glasses and films.", "g_per_cm3": 4.23}, "thermal_conductivity": {"method": "Calculated by the harmonic theory of Allen and Feldman, in r²SCAN+rVV10 without spin, by our plane-wave PAW DFT code. That relaxed the cell's atoms again at its volume, to 0.003 eV/Å, and found its force constants by perturbation theory, at 420 eV and Γ. They were interpolated to 4×4×4 wavevectors, with the long-ranged forces of the Born charges. A mode's diffusivity sums its couplings to the others by the heat flux, and we gave that sum's delta function a Gaussian's standard deviation of 0.63 meV, which is four spacings of the lower half of the modes. The modes have Bose–Einstein statistics, and the structure is frozen at every temperature. Anharmonicity, the long free paths of sound waves, any electrons' heat and a film's interfaces are left out.", "known_error": "It usually reads low, and it failed its check on changes. For about 35 chalcogenide glasses and films at room temperature, it gave a median of about 0.75 of the measured value, and 0.6 to 1.15 for eight in ten. Most bulk selenides read about 0.7, as did Ge₂Sb₂Te₅, the best-measured film, while one laboratory's films and two Te-rich glasses mostly read high. It followed the changes among bulk Ge–Ga–Se glasses, but among like tellurides it did worse than assuming none. Other temperatures are unchecked, and many such glasses soften or crystallise below 600 K.", "cautions": ["Some of these results are doubtful; see the notes after them."], "at_300_k_w_per_m_k": 0.318, "along_x_y_and_z_at_300_k_w_per_m_k": [0.35, 0.309, 0.294], "by_temperature_w_per_m_k": {"100 K": 0.255, "150 K": 0.289, "200 K": 0.305, "250 K": 0.313, "300 K": 0.318, "400 K": 0.323, "500 K": 0.326, "600 K": 0.327}, "notes_on_the_results": {"cautions": ["In this cell, halving or doubling the Gaussian changes the value at 100 K by 11%."]}}, "dielectric_response": {"method": "Perturbation theory in r²SCAN+rVV10 by our DFT code, on one shifted k-point, with the ions' part from the harmonic modes at Γ. One soft mode can dominate that part in a cell.", "known_error": "These weren't checked against measurements, and defect levels in a quenched cell's gap can inflate them. In 99 chalcogenide cells the electronic constant was a median 6% above that of a method in VASP, and the static one 9%. In this cell, the program warned that the k-points may be too few for this response.", "electronic_dielectric_constant": 12.6, "static_dielectric_constant": 17.4, "mean_born_charges_e": {"Ga": 2.5, "Ge": 0.77, "S": -2.31}}, "run_times": ["r²SCAN+rVV10 relaxation, perturbation theory with a field and Allen–Feldman sums in our DFT code (100 atoms): 766 s on 16 vCPUs (AMD EPYC)."]}